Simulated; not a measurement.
{"formula": "Y5ScCu4", "space_group": "P4/mmm", "property": "magnetic moments under pressure", "method": {"name": "r²SCAN, from cells of slightly less and more volume with the shape and atoms relaxed, at 0 K", "program": "dft", "known_error": "In our tests of r²SCAN on three strongly magnetic metals, the net moment's fall with pressure was within 12% of the measured one in two of them, but three times too small in YFe₂, and in 29 crystals whose d ln m/d ln V was 1 or more, another meta-GGA found no magnetic order in half, and typically differed by a factor of two in the rest."}, "notes": ["The remaining notes are on the crystal's structure and ground state.", "r²SCAN can give a metal moments that are too large, or that the real one lacks, and can choose the wrong order."], "caution": "The crystal's structure or ground state is in some doubt; see the notes after the results.", "structure": {"cell": {"a": 3.462, "c": 18.822}, "sites": [["Y", "1a", 0, 0, 0], ["Y", "2g", 0, 0, 0.1843], ["Y", "2g", 0, 0, 0.3677], ["Sc", "1d", 0.5, 0.5, 0.5], ["Cu", "2h", 0.5, 0.5, 0.0912], ["Cu", "2h", 0.5, 0.5, 0.278]], "relaxed_in": "r²SCAN", "starting_structure": "a calculated one from the Alexandria database"}, "values": {"log_moment_slope_with_log_volume": 0.15, "hydrostatic_bulk_modulus_GPa": 65.6}, "ground_state": {"method": "r²SCAN", "program": "dft", "energy_above_hull_meV_per_atom": 43, "magnetic_order": "antiferromagnetic", "kind_of_order_is_decided_in_this_method": false}, "notes_on_the_results": {"notes": ["With 2% less and more volume (steps of 0.02 in ln V), and the shape and atoms relaxed, in the same magnetic order, the pressure changes by +1.36 and −1.26 GPa, which is a bulk modulus of 65.6 GPa. Each 1% of volume changes a by 0.33% and c by 0.33%.", "The integral of the spin density's size, which is 0.19 μB per atom, changes by −0.35% when squeezed and by +0.26% when stretched, so d ln m/d ln V is 0.15.", "The remaining notes are on the crystal's structure and ground state.", "The magnetic order is undecided, since the lowest states are too close to rank with confidence."]}, "run_times": {"this_property": ["r²SCAN relaxation in a fixed cell, 5 runs (20 atoms, 196 k-points, spin-polarised): from 39 s (1 step) to 2.4 min (3 steps) on 16 vCPUs, summing to 6.8 min."]}}